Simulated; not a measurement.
{"formula": "BaAgScTe3", "space_group": "P2_1/m", "property": "large polarons", "method": {"name": "r²SCAN+rVV10, by Fröhlich's model and Feynman's solution of it, from the band masses, the Born charges and the vibrations at Γ, with the response to a field in r²SCAN", "program": "dft", "known_error": "In our tests on six simple semiconductors and halides, the electrons' coupling lay within 20% of the value that follows from measurements in five (listed by Devreese, arXiv:cond-mat/0004497) and was half of it in CuCl (whose measured phonon we took from memory), and holes, edges of d or f bands and compounds of Pb, Bi or Po weren't tested."}, "notes": ["Spin–orbit coupling is left out. Where an edge is made of the levels of Te, other than s levels, it can change that carrier's mass severalfold, and the other values change with the mass.", "Masses are in electron masses, at the polar phonons' energy from each band edge, and α is the Fröhlich coupling. The model leaves out short-range forces, which can trap a carrier whatever its α.", "Here k is in the reciprocal vectors of the cell that is given.", "The remaining notes are on the crystal's structure and ground state.", "r²SCAN+rVV10 puts Cu's and Ag's filled d levels too high, so such a compound's gap is typically 0.6 to 1.1 eV too narrow, and can close.", "With spin–orbit coupling a gap in r²SCAN+rVV10 is usually too narrow, so it needn't be nearer the real one than the gap without."], "caution": "Some of these results are doubtful; see the notes after them.", "values": {"electron_frohlich_coupling": 1.07, "electron_polaron_binding_meV": 23, "electron_polaron_mass_m_e": 0.62, "hole_frohlich_coupling": 0.951, "hole_polaron_binding_meV": 20, "hole_polaron_mass_m_e": 0.44, "mean_longitudinal_polar_phonon_meV": 21}, "structure": {"cell": {"a": 8.789, "b": 4.396, "c": 10.037, "beta": 106.37}, "sites": [["Ag", "2e", 0.0779, 0.25, 0.0875], ["Ba", "2e", 0.2126, 0.25, 0.7603], ["Sc", "2e", 0.6805, 0.25, 0.6571], ["Te", "2e", 0.104, 0.25, 0.3727], ["Te", "2e", 0.549, 0.25, 0.3536], ["Te", "2e", 0.735, 0.25, 0.9583]], "relaxed_in": "r²SCAN+rVV10", "starting_structure": "a calculated one from the Alexandria database"}, "ground_state": {"method": "r²SCAN+rVV10", "program": "dft", "energy_above_hull_meV_per_atom": 0, "magnetic_order": "none"}, "notes_on_the_results": {"notes": ["ε∞ is 8.75 and ε₀ is 16.6, and 1/ε∞ − 1/ε₀, as a mean over directions, is 0.0541. The longitudinal polar modes that screen most lie between 13 and 29 meV.", "Electrons, at the zone-boundary point k = (0, 0, 0.5): the conductivity mass is 0.49, and α uses ⟨√m⟩² = 0.58. Summed over the polar modes, α is 1.07, and with a mean phonon of 21 meV the length √(ħ/2mω) is 17.7 Å. The polaron is bound by 22.6 meV, and its mass is 0.62. With the band's anisotropy, the coupling is taken to add to the polaron's mass as α = 1.30 would in a round band. By direction and band, the masses run from about 0.32 to 2.9 or more, so one mass stands for them only roughly.", "Holes, at Γ: the conductivity mass is 0.36, and α uses ⟨√m⟩² = 0.44. Summed over the polar modes, α is 0.95, and with a mean phonon of 20 meV the length √(ħ/2mω) is 20.7 Å. The polaron is bound by 19.5 meV, and its mass is 0.44. With the band's anisotropy, the coupling is taken to add to the polaron's mass as α = 1.16 would in a round band. By direction and band, the masses run from about 0.17 to 1.1 or more, so one mass stands for them only roughly.", "With so narrow a calculated gap, ε∞ and a light band's mass can be far off, and the polarons' values with them."]}, "run_times": {"this_property": ["r²SCAN+rVV10 finite-difference Γ-point phonons with their ground state (12 atoms, 120 k-points): 3.9 min on 16 vCPUs (AMD EPYC).", "r²SCAN DFPT permittivity and Born charges with their ground state (12 atoms, 120 k-points, further k-points of its own for the field's response): 2.8 min on 16 vCPUs (AMD EPYC).", "r²SCAN+rVV10 single point with band energies, 2 runs (12 atoms, 60 k-points, bands at 105 k-points): 17 to 19 s each on 16 vCPUs (AMD EPYC).", "Together these used 1.9 vCPU-hours."]}}